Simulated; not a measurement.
{"formula": "C12H10ClFN2O2", "space_group": "P-1", "property": "electric field gradients and quadrupole couplings", "method": {"name": "r²SCAN+rVV10", "program": "dft", "known_error": "In our tests on 74 crystals, 83 quadrupole couplings of various elements lay typically 10% from the measured ones, and within 25% four times in five, though small ones can be far off."}, "notes": ["The gradients are for atoms at rest. Vzz is the tensor's principal value of largest size. A coupling is the size of eQVzz/h, for the isotope's tabulated quadrupole moment Q (Stone, IAEA, INDC(NDS)-0833, 2021). A site's number counts its element's sites in the structure's order.", "Our tests had no ²H, and no ¹⁴N in a molecule. Where water or a CH₃, NH₃ or NH₄ group turns, a measured coupling is an average, and can be far smaller.", "The remaining notes are on the crystal's structure and ground state.", "In a crystal of molecules, the gap in r²SCAN+rVV10 was typically 35 to 45% narrower than by G₀W₀ in our tests."], "caution": "Some of these results are doubtful; see the notes after them.", "values": {"sites": {"C1": {"Vzz_1e21_V_per_m2": 2.27, "asymmetry": 0.17}, "C2": {"Vzz_1e21_V_per_m2": 2.31, "asymmetry": 0.17}, "C3": {"Vzz_1e21_V_per_m2": 4.32, "asymmetry": 0.99}, "C4": {"Vzz_1e21_V_per_m2": -2.79, "asymmetry": 0.1}, "C5": {"Vzz_1e21_V_per_m2": 2.97, "asymmetry": 0.03}, "C6": {"Vzz_1e21_V_per_m2": 3.33, "asymmetry": 0.82}, "C7": {"Vzz_1e21_V_per_m2": 3.93, "asymmetry": 0.19}, "C8": {"Vzz_1e21_V_per_m2": -2.61, "asymmetry": 0.37}, "C9": {"Vzz_1e21_V_per_m2": 1.68, "asymmetry": 0.57}, "C10": {"Vzz_1e21_V_per_m2": 2.89, "asymmetry": 0.41}, "C11": {"Vzz_1e21_V_per_m2": 2.42, "asymmetry": 0.16}, "C12": {"Vzz_1e21_V_per_m2": 2.51, "asymmetry": 0.34}, "H1": {"Vzz_1e21_V_per_m2": 2.51, "asymmetry": 0.26, "isotope": "2H", "quadrupole_coupling_size_MHz": 0.174, "highest_NQR_line_MHz": 0.142}, "H2": {"Vzz_1e21_V_per_m2": 2.85, "asymmetry": 0.09, "isotope": "2H", "quadrupole_coupling_size_MHz": 0.197, "highest_NQR_line_MHz": 0.152}, "H3": {"Vzz_1e21_V_per_m2": 2.92, "asymmetry": 0.07, "isotope": "2H", "quadrupole_coupling_size_MHz": 0.201, "highest_NQR_line_MHz": 0.155}, "H4": {"Vzz_1e21_V_per_m2": 3.44, "asymmetry": 0.11, "isotope": "2H", "quadrupole_coupling_size_MHz": 0.238, "highest_NQR_line_MHz": 0.185}, "H5": {"Vzz_1e21_V_per_m2": 2.92, "asymmetry": 0.05, "isotope": "2H", "quadrupole_coupling_size_MHz": 0.201, "highest_NQR_line_MHz": 0.154}, "H6": {"Vzz_1e21_V_per_m2": 2.77, "asymmetry": 0.07, "isotope": "2H", "quadrupole_coupling_size_MHz": 0.191, "highest_NQR_line_MHz": 0.147}, "H7": {"Vzz_1e21_V_per_m2": 2.8, "asymmetry": 0.03, "isotope": "2H", "quadrupole_coupling_size_MHz": 0.194, "highest_NQR_line_MHz": 0.147}, "H8": {"Vzz_1e21_V_per_m2": 3.43, "asymmetry": 0.13, "isotope": "2H", "quadrupole_coupling_size_MHz": 0.237, "highest_NQR_line_MHz": 0.186}, "H9": {"Vzz_1e21_V_per_m2": 2.87, "asymmetry": 0.07, "isotope": "2H", "quadrupole_coupling_size_MHz": 0.199, "highest_NQR_line_MHz": 0.153}, "H10": {"Vzz_1e21_V_per_m2": 2.91, "asymmetry": 0.06, "isotope": "2H", "quadrupole_coupling_size_MHz": 0.201, "highest_NQR_line_MHz": 0.154}, "O1": {"Vzz_1e21_V_per_m2": -13.3, "asymmetry": 0.83, "isotope": "17O", "quadrupole_coupling_size_MHz": 8.21, "highest_NQR_line_MHz": 2.23}, "O2": {"Vzz_1e21_V_per_m2": -14.1, "asymmetry": 0.36, "isotope": "17O", "quadrupole_coupling_size_MHz": 8.75, "highest_NQR_line_MHz": 2.56}, "N1": {"Vzz_1e21_V_per_m2": -5.7, "asymmetry": 0.64, "isotope": "14N", "quadrupole_coupling_size_MHz": 2.82, "highest_NQR_line_MHz": 2.56}, "N2": {"Vzz_1e21_V_per_m2": -8.69, "asymmetry": 0.12, "isotope": "14N", "quadrupole_coupling_size_MHz": 4.29, "highest_NQR_line_MHz": 3.35}, "Cl": {"Vzz_1e21_V_per_m2": 35.2, "asymmetry": 0.18, "Vzz_axis": "towards a neighbouring C", "isotope": "35Cl", "quadrupole_coupling_size_MHz": 69.5, "highest_NQR_line_MHz": 34.9}, "F": {"Vzz_1e21_V_per_m2": 27.3, "asymmetry": 0.17}}}, "structure": {"cell": {"a": 6.659, "b": 7.843, "c": 11.68, "alpha": 83.31, "beta": 83.21, "gamma": 68.18}, "sites": [["C", "2i", -0.001, 0.2333, 0.4791], ["C", "2i", 0.0048, 0.3589, 0.3862], ["C", "2i", 0.1742, 0.1635, 0.5457], ["C", "2i", 0.1844, 0.4126, 0.3607], ["C", "2i", 0.2429, 0.7346, 0.9095], ["C", "2i", 0.2486, 0.9104, 0.8968], ["C", "2i", 0.2549, 0.6448, 0.0193], ["C", "2i", 0.2741, 0.9106, 0.0897], ["C", "2i", 0.2758, 0.731, 0.1128], ["C", "2i", 0.3153, 0.6258, 0.2283], ["C", "2i", 0.3529, 0.215, 0.5239], ["C", "2i", 0.3589, 0.3402, 0.4304], ["H", "2i", 0.0425, 0.575, 0.2169], ["H", "2i", 0.1326, 0.5813, 0.666], ["H", "2i", 0.1396, 0.8083, 0.4993], ["H", "2i", 0.2215, 0.236, 0.9152], ["H", "2i", 0.228, 0.6695, 0.836], ["H", "2i", 0.2406, 0.9869, 0.813], ["H", "2i", 0.2502, 0.5072, 0.0321], ["H", "2i", 0.3218, 0.3365, 0.8123], ["H", "2i", 0.4837, 0.1605, 0.5806], ["H", "2i", 0.4954, 0.3847, 0.4128], ["O", "2i", 0.1896, 0.3482, 0.8627], ["O", "2i", 0.4711, 0.6163, 0.2804], ["N", "2i", 0.1766, 0.5383, 0.2639], ["N", "2i", 0.2602, 0.9985, 0.9858], ["Cl", "2i", 0.275, 0.0371, 0.202], ["F", "2i", 0.1689, 0.0403, 0.6365]], "relaxed_in": "r²SCAN+rVV10", "starting_structure": "a measured one from the Crystallography Open Database"}, "ground_state": {"method": "r²SCAN+rVV10", "program": "dft", "energy_above_hull_meV_per_atom": 279, "magnetic_order": "none"}, "notes_on_the_results": {"notes": ["By Löwdin's projections, Cl's p orbital along the axis of Vzz holds 1.27 electrons, and the two across it 1.93 each on average. These counts move charge from anions to cations, so they compare only between sites with like neighbours, and to about 0.03 electron. In our tests such counts followed large changes of a gradient, but not always those of about 10%.", "Where the asymmetry is near 1, Vzz's sign and axis say little.", "The remaining notes are on the crystal's structure and ground state.", "Its volume ends 6% smaller than in the measured structure from which it began. The calculation leaves out thermal and zero-point expansion."]}, "run_times": {"this_property": ["r²SCAN+rVV10 single point with electric field gradients (56 atoms, 80 k-points): 35 s on 16 vCPUs (Intel Xeon).", "r²SCAN+rVV10 single point (56 atoms, 80 k-points): 37 s on 16 vCPUs (AMD EPYC).", "Together these used 19 vCPU-minutes."]}}